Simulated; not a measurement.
{"formula": "Hf2FePdBi2", "space_group": "I-42d", "property": "band gap", "method": {"name": "HSE06, without phonons or spin–orbit coupling, but for the values that name the coupling", "program": "dft", "known_error": "In our tests on eight compounds of Cr, Fe, Co or Ni without moments, HSE06's gap was always wider than the measured one, by 0.5 to 2.3 eV, about as much as it lay above plain r²SCAN's."}, "notes": ["The change that spin–orbit coupling makes to the gap is from HSE06 made self-consistent with it.", "The remaining notes are on the crystal's structure and ground state.", "r²SCAN puts the magnetic metals Cr, Fe and Co too low in energy beside many of their compounds, so one that has been made can seem unstable, most of all where that element is among its competing phases."], "structure": {"cell": {"a": 6.327, "c": 12.523}, "sites": [["Hf", "8d", 0.2377, 0.25, 0.125], ["Fe", "4a", 0, 0, 0], ["Pd", "4b", 0, 0, 0.5], ["Bi", "8d", 0.7638, 0.25, 0.125]], "relaxed_in": "r²SCAN", "starting_structure": "a calculated one from the Open Quantum Materials Database"}, "values": {"band_gap_eV": 1.02, "gap_type": "direct", "valence_top_at": "Γ", "conduction_bottom_at": "Γ", "least_direct_gap_eV": 1.02, "band_gap_with_spin_orbit_eV": 1.03, "gap_type_with_spin_orbit": "indirect", "least_direct_gap_with_spin_orbit_eV": 1.07}, "ground_state": {"method": "r²SCAN", "program": "dft", "energy_above_hull_meV_per_atom": 69, "band_gap_eV": 0.73, "band_gap_with_spin_orbit_eV": 0.79, "magnetic_order": "none"}, "notes_on_the_results": {"notes": ["The coupling changes the ground state's gap by at most a third, and on average narrows its direct gaps by under a third of the least one, so the bands are taken not to be inverted by it."]}, "run_times": {"this_property": ["HSE06 single point with band energies, 2 runs (12 atoms): 28 s (32 k-points, bands at 3 k-points) and 60 s (75 k-points, bands at 5 k-points) on 16 vCPUs (AMD EPYC).", "HSE06+SOC single point with band energies (12 atoms, 75 k-points, bands at 1 k-point): 3.8 min on 32 vCPUs (AMD EPYC).", "Together these used 2.4 vCPU-hours."]}}